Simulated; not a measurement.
{"formula": "ZnAl2S4", "space_group": "I-42m", "property": "dielectric response", "method": {"name": "r²SCAN perturbation theory, at 0 K", "program": "dft", "known_error": "In our tests against measurements, in r²SCAN, electronic permittivities of main-group and closed-shell compounds were typically 4% too high (65 crystals), and static ones under 20 were 4% off (85, mostly measured at room temperature)."}, "notes": ["The indices and the reflectance, at normal incidence, hold well below the gap and above the vibrations, and the polarisability is by Clausius and Mossotti's relation. A single permittivity is a mean over directions, and the single index and the reflectance follow from the mean electronic permittivity. The principal indices are listed lowest first, and the birefringence is their spread.", "Tensors have x along a and y in the plane of a and b, and a Born tensor is that of the atom at its site's listed position, with a row for each direction of the field.", "The listed frequencies are harmonic, at Γ and transverse, with each degenerate set given once. Stability away from Γ wasn't calculated.", "The static permittivity is for a cell that keeps its shape, so it leaves out any part from a piezoelectric strain.", "The remaining notes are on the crystal's structure and ground state.", "The gap in r²SCAN is typically 20 to 30% too narrow, by our tests."], "values": {"static_permittivity": 7.47, "electronic_permittivity": 4.75, "ionic_permittivity": 2.72, "refractive_index": 2.18, "principal_refractive_indices": [2.175, 2.175, 2.188], "birefringence": 0.013, "reflectance_below_the_gap": 0.138, "electronic_polarisability_Å3_per_formula_unit": 19.2, "static_permittivity_tensor": [[7.44, 0, 0], [0, 7.44, 0], [0, 0, 7.53]], "electronic_permittivity_tensor": [[4.73, 0, 0], [0, 4.73, 0], [0, 0, 4.79]], "born_charges_e": [{"site": "Zn", "mean": 1.97, "tensor": [[1.73, 0, 0], [0, 1.73, 0], [0, 0, 2.46]]}, {"site": "Al", "mean": 2.54, "tensor": [[2.73, -0.38, 0], [0.38, 2.73, 0], [0, 0, 2.16]]}, {"site": "S", "mean": -1.76, "tensor": [[-1.8, 0.48, -0.35], [0.48, -1.8, -0.35], [-0.21, -0.21, -1.69]]}], "infrared_active_frequencies_cm-1": [128, 150, 180, 295, 307, 413, 419, 479], "permittivity_that_each_adds": [0.03, 0.52, 0.21, 0.46, 0.08, 0.6, 0.51, 0.31], "other_optical_frequencies_cm-1": [181, 227, 347, 351, 428], "highest_polar_longitudinal_frequency_cm-1": 527}, "structure": {"cell": {"a": 5.182, "c": 10.794}, "sites": [["Zn", "2a", 0, 0, 0], ["Al", "4d", 0, 0.5, 0.25], ["S", "8i", 0.2416, 0.2416, 0.374]], "relaxed_in": "r²SCAN", "starting_structure": "a calculated one from the Alexandria database"}, "ground_state": {"method": "r²SCAN", "program": "dft", "energy_above_hull_meV_per_atom": 15, "magnetic_order": "none"}, "notes_on_the_results": {"notes": ["Of the 2.72 that the ions add to the mean permittivity, 0.60 comes from the vibration at 413 cm⁻¹ (kinetic energy 56% Al and 44% S), 0.52 from that at 150 cm⁻¹ (57% Zn and 40% S) and 0.51 from that at 419 cm⁻¹ (69% Al and 31% S). The polar vibrations' mean frequency, weighted by what each adds and taken over inverse squares, is 249 cm⁻¹.", "The lowest optical vibration's kinetic energy is 44% Zn, 31% S and 25% Al, and the highest one's 73% Al and 27% S.", "The remaining notes are on the crystal's structure and ground state.", "The crystal lies 15 meV per atom above another structure of this formula, a measured one (COD 2310489) in space group Fd-3m."]}, "run_times": {"this_property": ["r²SCAN DFPT Γ-point phonons, permittivity and Born charges with their ground state (7 atoms, 75 k-points, further k-points of its own for the field's response): 59 s on 4 vCPUs (Intel Xeon)."]}}